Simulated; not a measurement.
{"formula": "Sb2O3", "space_group": "Pccn", "property": "point defect", "of": {"defect": "Sb vacancy"}, "method": {"name": "HSE06 supercell at one k-point, with the atoms held where r²SCAN left them after a search in PBEsol, and corrected for its size", "program": "VASP 6.6.1, with our DFT code for the band gap and the permittivities, and pydefect 0.10.1 for the correction", "known_error": "This sort of defect wasn't checked systematically, but donors' levels deeper than 0.1 eV were 0.3 eV from measured ones on average, and anion vacancies' 0.5 eV; it binds localised holes less deeply than our study in r²SCAN, by up to 2 eV in the widest gaps."}, "notes": ["Charges from +3 to −3 were calculated, in a supercell of 80 atoms whose images lie 10.9 Å apart. There, at one mean-value k-point, away from Γ, VASP relaxed 34 defect structures with PBEsol, and then, with r²SCAN, the best at each charge that the defect held. A relaxation stops, often at its first step in the second functional, once it is predicted to gain under 4 meV more in the first or 8 meV in the second, and that gain is counted. One that runs out of steps may have up to 50 meV left. The size correction (after Kumagai and Oba) uses a static permittivity taken as 13 to over 200 by axis. In our DFT code's perturbation theory with r²SCAN a polar vibration is too near zero in frequency to fix the permittivity, and that vibration is taken as real and very soft.", "VASP then ran HSE06 on six of the defect's structures and on the perfect cell, with the atoms held. Those are the states that were stable in r²SCAN or might become so, and the hybrid hasn't tested any other charge. The valence-band top is the perfect cell's highest level, moved by r²SCAN's step from its k-point to the true top, and the gap of 3.2 eV is HSE06's by our DFT code. These values leave out spin–orbit coupling, which hardly changes the ground state's gap.", "At a charge of −1 or above, the vacancy's holes can bond the anions around it in many ways. So further starting structures brought those anions together, or moved one towards the empty site. The most promising new structures, if any, were also relaxed in r²SCAN, and count where it finds them clearly lower. A still lower one isn't ruled out.", "Each charge's spin was chosen at a k-point that splits degenerate levels, and in PBEsol unless another came close there, so a higher one may be the true one. Only the nearest neighbours are listed, so longer bonds may be left out.", "The remaining notes are on the crystal's structure and ground state.", "The gap in r²SCAN is typically 20 to 30% too narrow, by our tests."], "caution": "Some of these results are doubtful; see the notes after them.", "values": {"host_band_gap_eV": 3.19, "stable_charges": null, "transition_levels": [{"charges": "+2/+1", "above_valence_band_eV": null, "below_conduction_band_eV": null}, {"charges": "+1/-3", "above_valence_band_eV": null, "below_conduction_band_eV": null}]}, "structure": {"cell": {"a": 5.029, "b": 12.519, "c": 5.438}, "sites": [["Sb", "8e", 0.0465, 0.1274, 0.1786], ["O", "4c", 0.25, 0.25, 0.0247], ["O", "8e", 0.152, 0.0592, 0.8567]], "relaxed_in": "r²SCAN", "starting_structure": "a measured one from the Crystallography Open Database"}, "ground_state": {"method": "r²SCAN", "program": "our DFT code", "energy_above_hull_meV_per_atom": 0, "magnetic_order": "none"}, "notes_on_the_results": {"notes": ["As the Fermi level rises through the gap, the defect's charge seems to go from +2 to +1, then −3. (+2/+1) isn't settled, and came out 0.46 eV above the valence-band top and 2.73 eV below the conduction-band bottom. (+1/−3) isn't settled: at a charge of −1, a further hole may well be held like the one before it, but this method can't show by how much. The charge of +1 may not be stable at all, since the state at a charge of −1 may lie lower.", "Counting from the valence-band top, the study from r²SCAN's energies, in the same gap, has (+2/−2) unsettled at 0.37 eV; (−2/−3) at 0.59 eV. That study's energy at a charge of −2 isn't plain r²SCAN's, whose self-interaction tends to spread a carrier. The trapped hole's energy is taken from its orbital, as calculated in the same structure without that carrier. Not all of that study's levels are settled.", "At a charge of −3, its 3 nearest O (at first 1.99 to 2.03 Å away) move by 0.1 to 0.3 Å outwards. At a charge of +1, with two unpaired electrons and 93% of the atoms' spin on two O, one O atom nearby moves 1.5 Å, and then has 1 O at 1.24 Å. At a charge of +2, with one unpaired electron and 90% of the atoms' spin on two O, one O atom nearby moves 2.0 Å, and then has 2 Sb at 1.99 to 2.05 Å, while one other O atom moves 1.3 Å, and two O have formed a bond of 1.37 Å.", "At a charge of +1, HSE06 leaves a force of 2.2 eV/Å, net of any in the perfect cell, on an atom, so that state might gain up to some tenths of an eV by relaxing. With self-interaction taken out, the study in r²SCAN traps a hole 0.59 eV from the valence-band top, at a charge of −2. Methods can differ by half an eV or more on such a carrier, even on one structure.", "These further numbers aren't settled. By HSE06's own states, at +2, +1, 0, −1, −2 and −3, (−1/−2) lies 0.09 eV inside the valence band, and (+1/−3) lies 0.48 eV above the valence-band top.", "HSE06 often makes so wide a gap too narrow, by a few tenths of an eV or, in the widest, by over 2 eV, so levels may lie further from one edge or both than is given, and one just inside the true gap may be missed.", "Another form of this crystal is 2 meV per atom lower, so this one may be unstable to a distortion that this supercell can't hold."]}, "run_times": {"this_property": ["Our DFT code, r²SCAN single point, 2 runs (20 atoms): 15 s (36 k-points) and 28 s (120 k-points) on 4 vCPUs (AMD EPYC).", "Our DFT code, HSE06 single point (20 atoms, 36 k-points): 77 s on 16 vCPUs (AMD EPYC).", "Our DFT code, r²SCAN single point with band energies (20 atoms, 64 k-points, bands at 4 k-points): 23 s on 4 vCPUs (AMD EPYC).", "Our DFT code, r²SCAN DFPT Γ-point phonons, permittivity and Born charges with their ground state (20 atoms, 48 k-points, further k-points of its own for the field's response): 67 s on 16 vCPUs (AMD EPYC).", "Our DFT code, r²SCAN DFPT Γ-point phonons with their ground state (20 atoms, 160 k-points): 1.9 min on 16 vCPUs (AMD EPYC).", "pydefect, finite-size charge corrections, 51 runs: 3 to 12 s each on 4 vCPUs, summing to 3.4 min.", "Its runs, timed or not, include those on the perfect crystal, and the semilocal search for the defect's structures."]}}